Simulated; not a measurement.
{"formula": "Fe3Pd5", "space_group": "Cmmm", "property": "shifts of the vibrations at Γ with pressure", "method": {"name": "harmonic modes at Γ, from force constants by displacements in r²SCAN, in cells with 2% less and more volume, with the shape and atoms relaxed, in the same magnetic order", "program": "The DFT code, with our own scripts for the modes and their slopes", "known_error": "In our only test on a metal, Sb, the slope was nearly twice the measured one, while in 14 insulators without moments, half of 62 measured slopes, all under 10 cm⁻¹ per GPa, were met within 0.4."}, "notes": ["A Grüneisen parameter is −d ln ν/d ln V, and a slope is that times the frequency over the bulk modulus, both at zero pressure and 0 K.", "In our tests, two codes' Grüneisen parameters differed by up to 0.15 for lines above 170 cm⁻¹, and mostly by up to 0.4 for those from 90 to 150, and none under 90 was compared. For a line near 90 cm⁻¹ that pressure softens fast, they were −5.9 and −4.4.", "In our tests on 20 non-magnetic metals in r²SCAN, 1.5 times the k-points along each axis changed the highest line's Grüneisen parameter by 3% or less in 18, and by 10 and 14% in the other two.", "The k-points can move a metal's low modes far: in our tests a denser mesh raised one by half in one metal, and made a large imaginary one real in another.", "The remaining notes are on the crystal's structure and ground state.", "r²SCAN puts the magnetic metals Cr, Fe and Co too low in energy beside many of their compounds, so one that has been made can seem unstable, most of all where that element is among its competing phases.", "r²SCAN can give a metal moments that are too large, or that the real one lacks, and can choose the wrong order."], "caution": "Some of these results are doubtful; see the notes after them.", "structure": {"cell": {"a": 7.594, "b": 7.77, "c": 3.816}, "sites": [["Fe", "2a", 0, 0, 0], ["Fe", "4j", 0, 0.2532, 0.5], ["Pd", "2b", 0.5, 0, 0], ["Pd", "4e", 0.25, 0.25, 0], ["Pd", "4h", 0.2368, 0, 0.5]], "relaxed_in": "r²SCAN", "starting_structure": "a calculated one, made by putting other elements into a structure from the Materials Project or the Crystallography Open Database and relaxing it with the learned potential PET-OMat"}, "values": {"highest_mode_slope_cm-1_per_GPa": 2.9, "highest_mode_gruneisen_parameter": 2.23, "least_gruneisen_parameter_of_modes_from_50_cm-1": 1.8, "modes": [{"frequency_cm-1": 60, "symmetry": "B2u", "allowed_in": "infrared", "gruneisen_parameter": 3.9, "slope_cm-1_per_GPa": 1.3, "kinetic_energy_and_motion": "Pd 78%, Fe 22%"}, {"frequency_cm-1": 119, "symmetry": "Ag", "allowed_in": "Raman", "gruneisen_parameter": 1.8, "slope_cm-1_per_GPa": 1.2, "kinetic_energy_and_motion": "Pd 67%, Fe 33%"}, {"frequency_cm-1": 126, "symmetry": "B3u", "allowed_in": "infrared", "gruneisen_parameter": 2.6, "slope_cm-1_per_GPa": 1.9, "kinetic_energy_and_motion": "Pd 98%"}, {"frequency_cm-1": 128, "symmetry": "B1u", "allowed_in": "infrared", "gruneisen_parameter": 3.9, "slope_cm-1_per_GPa": 2.8, "kinetic_energy_and_motion": "Fe 77%, Pd 23%"}, {"frequency_cm-1": 138, "symmetry": "B1u", "allowed_in": "infrared", "gruneisen_parameter": 2.5, "slope_cm-1_per_GPa": 1.9, "kinetic_energy_and_motion": "Pd 94%"}, {"frequency_cm-1": 139, "symmetry": "B3u", "allowed_in": "infrared", "gruneisen_parameter": 1.8, "slope_cm-1_per_GPa": 1.4, "kinetic_energy_and_motion": "Pd 89%"}, {"frequency_cm-1": 139, "symmetry": "B1g", "allowed_in": "Raman", "gruneisen_parameter": 1.8, "slope_cm-1_per_GPa": 1.4, "kinetic_energy_and_motion": "Pd 74%, Fe 26%"}, {"frequency_cm-1": 145, "symmetry": "B2u", "allowed_in": "infrared", "gruneisen_parameter": 2.8, "slope_cm-1_per_GPa": 2.3, "kinetic_energy_and_motion": "Pd 53%, Fe 47%"}, {"frequency_cm-1": 153, "symmetry": "Au", "allowed_in": "neither Raman nor infrared", "gruneisen_parameter": 2.4, "slope_cm-1_per_GPa": 2.1, "kinetic_energy_and_motion": "Pd 100%"}, {"frequency_cm-1": 155, "symmetry": "B2u", "allowed_in": "infrared", "gruneisen_parameter": 2.8, "slope_cm-1_per_GPa": 2.4, "kinetic_energy_and_motion": "Fe 74%, Pd 26%"}, {"frequency_cm-1": 168, "symmetry": "B3g", "allowed_in": "Raman", "gruneisen_parameter": 2.6, "slope_cm-1_per_GPa": 2.4, "kinetic_energy_and_motion": "Fe 100%"}, {"frequency_cm-1": 169, "symmetry": "B1u", "allowed_in": "infrared", "gruneisen_parameter": 2.5, "slope_cm-1_per_GPa": 2.4, "kinetic_energy_and_motion": "Fe 75%, Pd 25%"}, {"frequency_cm-1": 169, "symmetry": "B2g", "allowed_in": "Raman", "gruneisen_parameter": 2.3, "slope_cm-1_per_GPa": 2.2, "kinetic_energy_and_motion": "Pd 100%"}, {"frequency_cm-1": 170, "symmetry": "B3u", "allowed_in": "infrared", "gruneisen_parameter": 2.86, "slope_cm-1_per_GPa": 2.7, "kinetic_energy_and_motion": "Fe 84%, Pd 16%"}, {"frequency_cm-1": 181, "symmetry": "Ag", "allowed_in": "Raman", "gruneisen_parameter": 2.87, "slope_cm-1_per_GPa": 2.9, "kinetic_energy_and_motion": "Fe 67%, Pd 33%"}, {"frequency_cm-1": 192, "symmetry": "B2u", "allowed_in": "infrared", "gruneisen_parameter": 2.58, "slope_cm-1_per_GPa": 2.8, "kinetic_energy_and_motion": "Pd 76%, Fe 24%"}, {"frequency_cm-1": 203, "symmetry": "B1g", "allowed_in": "Raman", "gruneisen_parameter": 2.72, "slope_cm-1_per_GPa": 3.1, "kinetic_energy_and_motion": "Fe 74%, Pd 26%"}, {"frequency_cm-1": 220, "symmetry": "B3u", "allowed_in": "infrared", "gruneisen_parameter": 2.36, "slope_cm-1_per_GPa": 2.9, "kinetic_energy_and_motion": "Pd 86%"}, {"frequency_cm-1": 224, "symmetry": "B1u", "allowed_in": "infrared", "gruneisen_parameter": 2.42, "slope_cm-1_per_GPa": 3.0, "kinetic_energy_and_motion": "Pd 83%, Fe 17%"}, {"frequency_cm-1": 228, "symmetry": "B2u", "allowed_in": "infrared", "gruneisen_parameter": 2.43, "slope_cm-1_per_GPa": 3.1, "kinetic_energy_and_motion": "Pd 91%"}, {"frequency_cm-1": 233, "symmetry": "B3u", "allowed_in": "infrared", "gruneisen_parameter": 2.23, "slope_cm-1_per_GPa": 2.9, "kinetic_energy_and_motion": "Fe 64%, Pd 36%"}], "bulk_modulus_GPa": 179, "percent_change_of_axes_for_1_percent_of_volume": {"a": 0.34, "b": 0.37, "c": 0.3}}, "ground_state": {"method": "r²SCAN", "program": "dft", "energy_above_hull_meV_per_atom": 18, "magnetic_order": "ferromagnetic"}, "notes_on_the_results": {"notes": ["If it's really a metal, free electrons largely hide the infrared lines.", "A separate calculation of its harmonic spectrum, by frozen waves, found no imaginary mode at its own wavevectors.", "The remaining notes are on the crystal's structure and ground state.", "Another structure of this formula, one from Alexandria in space group P4/mmm, lies 14 meV per atom below the crystal."]}, "run_times": {"this_property": ["r²SCAN relaxation in a fixed cell, 6 runs (8 atoms, 800 k-points, spin-polarised): from 19 s (1 step) to 27 s (3 steps) on 16 vCPUs (AMD EPYC), summing to 2.4 min.", "r²SCAN finite-difference Γ-point phonons with their ground state, 3 runs (8 atoms, 800 k-points, spin-polarised): 15 to 26 min each on 16 vCPUs (Intel Xeon), summing to 61 min.", "Together these used 17 vCPU-hours."]}}